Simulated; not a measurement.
{"formula": "C9H8BrNO2", "space_group": "P-1", "property": "Bader charges", "method": {"name": "r²SCAN+rVV10, with Bader's analysis of the density", "program": "our DFT code", "known_error": "In our tests on over 100 crystals, our DFT code's and VASP's mean charges of an element differed by 0.01 e in the median, and by about 0.3 e at most, in perchlorates, where our DFT code's match a calculation with all the electrons."}, "notes": ["Sites are numbered by element in the order of the structure's list, and are given only where an element's atoms differ by 0.05 e or more.", "A Bader charge is not an oxidation state: in a salt it's usually smaller, and in an alloy it also counts how the atoms share the space.", "Our own script averages the atoms' charges, and gives any maximum of the density on a bond between two like atoms of a non-metal or metalloid to those atoms."], "caution": "The crystal's structure or ground state is in some doubt; see the notes after the results.", "values": {"mean_charges_e": {"C": 0.01, "H": 0.08, "O": -0.52, "N": 0.34, "Br": -0.02}, "charges_of_unlike_sites_e": {"C1": 0.01, "C2": 0.01, "C3": 0.0, "C4": -0.04, "C5": 0.23, "C6": 0.01, "C7": -0.03, "C8": -0.13, "C9": 0.01, "H1": 0.1, "H2": 0.08, "H3": 0.06, "H4": 0.04, "H5": 0.09, "H6": 0.09, "H7": 0.12, "H8": 0.07}, "mean_basin_volumes_Å3": {"C": 10.2, "H": 5.7, "O": 16.0, "N": 7.2, "Br": 33.9}}, "structure": {"cell": {"a": 6.844, "b": 6.886, "c": 9.593, "alpha": 102.87, "beta": 95.34, "gamma": 104.39}, "sites": [["C", "2i", 0.0033, 0.2759, 0.0615], ["C", "2i", 0.0317, 0.6863, 0.6839], ["C", "2i", 0.0944, 0.8651, 0.2844], ["C", "2i", 0.0889, 0.3236, 0.2083], ["C", "2i", 0.105, 0.2293, 0.8123], ["C", "2i", 0.1441, 0.2882, 0.9584], ["C", "2i", 0.211, 0.7762, 0.9731], ["C", "2i", 0.2428, 0.7404, 0.7221], ["C", "2i", 0.3325, 0.7842, 0.866], ["H", "2i", 0.0383, 0.3466, 0.428], ["H", "2i", 0.0754, 0.9376, 0.3931], ["H", "2i", 0.1771, 0.7501, 0.2924], ["H", "2i", 0.1898, 0.9837, 0.2426], ["H", "2i", 0.2539, 0.3703, 0.2383], ["H", "2i", 0.285, 0.803, 0.0828], ["H", "2i", 0.3037, 0.3554, 1.0058], ["H", "2i", 0.4969, 0.8223, 0.8941], ["O", "2i", 0.2546, 0.2346, 0.6069], ["O", "2i", 0.4575, 0.3327, 0.8114], ["N", "2i", 0.2842, 0.268, 0.7399], ["Br", "2i", 0.4124, 0.7486, 0.5779]], "relaxed_in": "r²SCAN+rVV10", "starting_structure": "a measured one from the Crystallography Open Database"}, "ground_state": {"method": "r²SCAN+rVV10", "program": "our DFT code", "energy_above_hull_meV_per_atom": 425, "magnetic_order": "none"}, "notes_on_the_results": {"notes": ["The remaining notes are on the crystal's structure and ground state.", "Its volume ends 9% smaller and its cell's b ends 7% shorter than in the measured structure from which it began. The calculation leaves out thermal and zero-point expansion.", "In our tests on crystals of molecules, so narrow a gap in r²SCAN+rVV10 was typically 25 to 40% narrower than HSE06's, which may itself be too narrow."]}, "run_times": {"this_property": ["Our DFT code, r²SCAN+rVV10 single point with Bader charges (42 atoms, 112 k-points): 22 s on 16 vCPUs (AMD EPYC)."]}}